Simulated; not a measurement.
{"series": "Ions by the loss of NH2 from BHₙ(NH2), in the gas", "what_changes": "the number of H ligands, n", "about": "These values are gathered from the members' own records, and the series may have further members that aren't given here. A pair of members is compared in the methods that have both. The methods disagree on it if two put it in opposite orders, each by more than any stated margin, and it's otherwise too close to tell if one is within that margin. Signs are counted likewise. A percentage is null where the mean size is within the margin. Agreement between methods doesn't show that they're right.", "quantities": [{"quantity": "the threshold at 0 K of dissociative attachment, with the electron on what is lost, in eV", "methods_and_checks": ["A threshold is the least energy that an electron has to bring for the parts at rest, with no barrier or resonance calculated, and a negative one means that the step gives out energy. Single points in PySCF, in a triple-zeta basis with diffuse functions (quadruple zeta for CCSD(T)), on ωB97X-D3(BJ) structures, with a shared spin–orbit shift and, unless the value is vertical, zero-point energy. A member may never have been made. Each ion has the lowest form that any start reached. Other isomers weren't searched for, and may lie lower. Thresholds of attachment aren't checked against measurements."], "members": [{"member": "e⁻ + B(NH2) → B + NH2⁻", "ωB97M-V": 5.03, "PBE0-D3(BJ)": 5.0, "r²SCAN-D4": 4.89, "B2GP-PLYP-D3(BJ)": 4.86, "CCSD(T)": 4.78}, {"member": "e⁻ + BH(NH2) → BH + NH2⁻", "ωB97M-V": 4.34, "PBE0-D3(BJ)": 4.8, "r²SCAN-D4": 4.88, "B2GP-PLYP-D3(BJ)": 4.48, "CCSD(T)": 4.17}, {"member": "e⁻ + BH2(NH2) → BH2 + NH2⁻", "ωB97M-V": 5.44, "PBE0-D3(BJ)": 5.41, "r²SCAN-D4": 5.25, "B2GP-PLYP-D3(BJ)": 5.32, "CCSD(T)": 5.29}], "agreement": {"margin": 0.05, "all methods": {"on_each_member's_sign": {"agree": 3, "disagree": 0}, "on_each_pair's_order": {"agree": 2, "disagree": 0, "too_close_to_tell": 1}}, "PBE0-D3(BJ) against ωB97M-V": {"on_each_member's_sign": {"agree": 3, "disagree": 0}, "on_each_pair's_order": {"agree": 3, "disagree": 0}, "mean_difference": 0.133, "mean_absolute_difference_as_percent_of_the_mean_size": 3.5, "mean_absolute_difference_in_changes_between_members_as_percent_of_their_mean_size": 44.5}, "r²SCAN-D4 against ωB97M-V": {"on_each_member's_sign": {"agree": 3, "disagree": 0}, "on_each_pair's_order": {"agree": 2, "disagree": 0, "too_close_to_tell": 1}, "mean_difference": 0.07, "mean_absolute_difference_as_percent_of_the_mean_size": 5.9, "mean_absolute_difference_in_changes_between_members_as_percent_of_their_mean_size": 66.4}, "B2GP-PLYP-D3(BJ) against ωB97M-V": {"on_each_member's_sign": {"agree": 3, "disagree": 0}, "on_each_pair's_order": {"agree": 3, "disagree": 0}, "mean_difference": -0.05, "mean_absolute_difference_as_percent_of_the_mean_size": 2.9, "mean_absolute_difference_in_changes_between_members_as_percent_of_their_mean_size": 28.2}, "CCSD(T) against ωB97M-V": {"on_each_member's_sign": {"agree": 3, "disagree": 0}, "on_each_pair's_order": {"agree": 3, "disagree": 0}, "mean_difference": -0.19, "mean_absolute_difference_as_percent_of_the_mean_size": 3.8, "mean_absolute_difference_in_changes_between_members_as_percent_of_their_mean_size": 9.1}}}, {"quantity": "the threshold at 0 K of dissociative ionisation, in eV", "methods_and_checks": ["A threshold is the least energy that an electron has to bring for the parts at rest, with no barrier or resonance calculated, and a negative one means that the step gives out energy. Single points in PySCF, in a triple-zeta basis with diffuse functions (quadruple zeta for CCSD(T)), on ωB97X-D3(BJ) structures, with a shared spin–orbit shift and, unless the value is vertical, zero-point energy. A member may never have been made. Each ion has the lowest form that any start reached. Other isomers weren't searched for, and may lie lower. The check that follows covers only the members that are marked as within it. On 16 measured thresholds of dissociative ionisation (of halomethanes, three hydrides and three carbonyls), ωB97M-V is off by a mean of 0.25 eV (2.1%), which passes the limit of 3% that was set beforehand, as do its trends."], "members": [{"member": "e⁻ + B(NH2) → B⁺ + NH2 + 2 e⁻", "ωB97M-V": 13.95, "PBE0-D3(BJ)": 14.18, "r²SCAN-D4": 14.19, "B2GP-PLYP-D3(BJ)": 13.97, "CCSD(T)": 13.73}, {"member": "e⁻ + BH(NH2) → BH⁺ + NH2 + 2 e⁻", "ωB97M-V": 14.75, "PBE0-D3(BJ)": 14.86, "r²SCAN-D4": 14.77, "B2GP-PLYP-D3(BJ)": 14.64, "CCSD(T)": 14.67}, {"member": "e⁻ + BH2(NH2) → BH2⁺ + NH2 + 2 e⁻", "ωB97M-V": 14.27, "PBE0-D3(BJ)": 14.38, "r²SCAN-D4": 14.33, "B2GP-PLYP-D3(BJ)": 14.17, "CCSD(T)": 14.22}], "agreement": {"margin": 0.05, "all methods": {"on_each_member's_sign": {"agree": 3, "disagree": 0}, "on_each_pair's_order": {"agree": 3, "disagree": 0}}, "PBE0-D3(BJ) against ωB97M-V": {"on_each_member's_sign": {"agree": 3, "disagree": 0}, "on_each_pair's_order": {"agree": 3, "disagree": 0}, "mean_difference": 0.15, "mean_absolute_difference_as_percent_of_the_mean_size": 1.0, "mean_absolute_difference_in_changes_between_members_as_percent_of_their_mean_size": 15.0}, "r²SCAN-D4 against ωB97M-V": {"on_each_member's_sign": {"agree": 3, "disagree": 0}, "on_each_pair's_order": {"agree": 3, "disagree": 0}, "mean_difference": 0.107, "mean_absolute_difference_as_percent_of_the_mean_size": 0.7, "mean_absolute_difference_in_changes_between_members_as_percent_of_their_mean_size": 27.5}, "B2GP-PLYP-D3(BJ) against ωB97M-V": {"on_each_member's_sign": {"agree": 3, "disagree": 0}, "on_each_pair's_order": {"agree": 3, "disagree": 0}, "mean_difference": -0.0633, "mean_absolute_difference_as_percent_of_the_mean_size": 0.5, "mean_absolute_difference_in_changes_between_members_as_percent_of_their_mean_size": 16.3}, "CCSD(T) against ωB97M-V": {"on_each_member's_sign": {"agree": 3, "disagree": 0}, "on_each_pair's_order": {"agree": 3, "disagree": 0}, "mean_difference": -0.117, "mean_absolute_difference_as_percent_of_the_mean_size": 0.8, "mean_absolute_difference_in_changes_between_members_as_percent_of_their_mean_size": 21.2}}}, {"quantity": "the threshold at 0 K of dissociative attachment, with the electron on what remains, in eV", "methods_and_checks": ["A threshold is the least energy that an electron has to bring for the parts at rest, with no barrier or resonance calculated, and a negative one means that the step gives out energy. Single points in PySCF, in a triple-zeta basis with diffuse functions (quadruple zeta for CCSD(T)), on ωB97X-D3(BJ) structures, with a shared spin–orbit shift and, unless the value is vertical, zero-point energy. A member may never have been made. Each ion has the lowest form that any start reached. Other isomers weren't searched for, and may lie lower. Thresholds of attachment aren't checked against measurements."], "members": [{"member": "e⁻ + B(NH2) → B⁻ + NH2", "ωB97M-V": 5.38, "PBE0-D3(BJ)": 5.08, "r²SCAN-D4": 4.85, "B2GP-PLYP-D3(BJ)": 5.28, "CCSD(T)": 5.25}, {"member": "e⁻ + BH(NH2) → BH⁻ + NH2", "ωB97M-V": 4.87, "PBE0-D3(BJ)": 4.95, "r²SCAN-D4": 4.89, "B2GP-PLYP-D3(BJ)": 4.98, "CCSD(T)": 4.79}, {"member": "e⁻ + BH2(NH2) → BH2⁻ + NH2", "note": "The singlet of BH2⁻ lies too close to its triplet to be sure of its spin.", "ωB97M-V": 5.84, "PBE0-D3(BJ)": 5.55, "r²SCAN-D4": 5.29, "B2GP-PLYP-D3(BJ)": 5.82, "CCSD(T)": 5.75}], "agreement": {"margin": 0.05, "all methods": {"on_each_member's_sign": {"agree": 3, "disagree": 0}, "on_each_pair's_order": {"agree": 2, "disagree": 0, "too_close_to_tell": 1}}, "PBE0-D3(BJ) against ωB97M-V": {"on_each_member's_sign": {"agree": 3, "disagree": 0}, "on_each_pair's_order": {"agree": 3, "disagree": 0}, "mean_difference": -0.17, "mean_absolute_difference_as_percent_of_the_mean_size": 4.2, "mean_absolute_difference_in_changes_between_members_as_percent_of_their_mean_size": 39.2}, "r²SCAN-D4 against ωB97M-V": {"on_each_member's_sign": {"agree": 3, "disagree": 0}, "on_each_pair's_order": {"agree": 2, "disagree": 0, "too_close_to_tell": 1}, "mean_difference": -0.353, "mean_absolute_difference_as_percent_of_the_mean_size": 6.8, "mean_absolute_difference_in_changes_between_members_as_percent_of_their_mean_size": 58.8}, "B2GP-PLYP-D3(BJ) against ωB97M-V": {"on_each_member's_sign": {"agree": 3, "disagree": 0}, "on_each_pair's_order": {"agree": 3, "disagree": 0}, "mean_difference": -0.00333, "mean_absolute_difference_as_percent_of_the_mean_size": 1.4, "mean_absolute_difference_in_changes_between_members_as_percent_of_their_mean_size": 21.6}, "CCSD(T) against ωB97M-V": {"on_each_member's_sign": {"agree": 3, "disagree": 0}, "on_each_pair's_order": {"agree": 3, "disagree": 0}, "mean_difference": -0.1, "mean_absolute_difference_as_percent_of_the_mean_size": 1.9, "mean_absolute_difference_in_changes_between_members_as_percent_of_their_mean_size": 5.2}}}]}